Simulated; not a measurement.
{"formula": "Fr2KPdF6", "space_group": "I4/mmm", "property": "electric field gradients and quadrupole couplings", "method": {"name": "r²SCAN", "program": "dft", "known_error": "In our tests on 74 crystals, none a known magnet or with a U, 83 quadrupole couplings lay typically 10% from the measured ones, but small ones can be far off, and in four salts with nearly degenerate d orbitals Fe's Mössbauer splittings were mostly 1.6 to 3 times too large."}, "notes": ["The gradients are for atoms at rest. Vzz is the tensor's principal value of largest size. A coupling is the size of eQVzz/h, for the isotope's tabulated quadrupole moment Q (Stone, IAEA, INDC(NDS)-0833, 2021). A site's number counts its element's sites in the structure's order.", "We haven't compared a gradient at Fr with measurement, so the known error doesn't cover it.", "The gradients are those of the magnetic state, whose order, uneven filling of the orbitals or slight distortion can give a site a gradient or an asymmetry that the structure's symmetry forbids. Where it makes a site's atoms differ, the largest is given. An NQR line leaves out the hyperfine field of that order, which would split it.", "The values leave out spin–orbit coupling.", "The remaining notes are on the crystal's structure and ground state.", "Rough estimates, from structures that learned potentials relaxed, put some other structures of this formula higher, and DFT didn't calculate them.", "Nearly all the compounds of Fr from which the hull is built are copies of like elements' compounds, so a missing competing phase is likelier than usual.", "r²SCAN can choose the wrong magnetic order, or give one to a crystal that really has none."], "caution": "The crystal's structure or ground state is in some doubt; see the notes after the results.", "values": {"sites": {"Fr": {"Vzz_1e21_V_per_m2": 5.61, "asymmetry": 0.0}, "K": {"Vzz_1e21_V_per_m2": -1.27, "asymmetry": 0.0, "Vzz_axis": "along c (towards a neighbouring F)", "isotope": "39K", "quadrupole_coupling_size_MHz": 1.86, "highest_NQR_line_MHz": 0.928}, "Pd": {"Vzz_1e21_V_per_m2": null}, "F1": {"Vzz_1e21_V_per_m2": 8.67, "asymmetry": 0.0}, "F2": {"Vzz_1e21_V_per_m2": 16.4, "asymmetry": 0.01}}}, "structure": {"cell": {"a": 6.434, "c": 9.513}, "sites": [["Fr", "4d", 0, 0.5, 0.25], ["K", "2a", 0, 0, 0], ["Pd", "2b", 0, 0, 0.5], ["F", "4e", 0, 0, 0.2693], ["F", "8h", 0.2835, 0.2835, 0]], "relaxed_in": "r²SCAN", "starting_structure": "a guess, made by putting other elements into another crystal's structure, with its cell estimated from like compounds, by learned potentials and a fit to DFT's volumes"}, "ground_state": {"method": "r²SCAN", "program": "dft", "energy_above_hull_meV_per_atom": 0, "magnetic_order": "antiferromagnetic"}, "notes_on_the_results": {"notes": ["In 10²¹ V/m², Vzz comes out as −18.1 (asymmetry 0.00) at Pd. That isn't given as a value, since it's what is left of large parts that cancel, on which our codes have disagreed.", "The remaining notes are on the crystal's structure and ground state.", "Without a U, the gap in r²SCAN of a compound with moments on an open d shell can be several times too narrow."]}, "run_times": {"this_property": ["r²SCAN single point with electric field gradients (20 atoms, 108 k-points, spin-polarised): 32 s on 16 vCPUs (Intel Xeon)."]}}